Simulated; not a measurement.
{"formula": "MgNi(OH)2Cl2", "space_group": "P3m1", "property": "relaxed structure and formation energy", "method": {"name": "r²SCAN+U+rVV10 (U = 2.4 eV on Ni)", "program": "dft", "known_error": "On oxides and halides with a U in our tests, it missed measured formation enthalpies by 0.03 eV per atom and volumes by 2% on average. Its competing phases and elements may have used any of our builds. Put on one zero, their energies agreed within 0.13 meV per atom in nine of ten, but about one magnetic run in fifty ended in another state."}, "notes": ["A learned potential took the relaxation's first steps, and DFT finished it. No distortion of lower symmetry was looked for, except any that an order of spins or orbitals brings, so the crystal may be unstable against one.", "The hull is built from a list of measured and predicted phases of these elements, in the same method. Most of those were relaxed by a learned potential and then loosely by DFT, which in a few left the potential's cell as it was.", "The energies of the metals with a U, and of O₂, F₂ and Cl₂, each have a shift that is fitted to measured formation enthalpies.", "The formation energy leaves out zero-point energy, which matters with so much hydrogen.", "A label such as O1 counts that element's sites, in the structure's order.", "Our list of phases has no other structure of this formula, so none was compared.", "In our tests on oxides of divalent Mn or Ni, the gap in r²SCAN with a U was mostly too narrow, by up to 1.8 eV.", "r²SCAN+U+rVV10 can choose the wrong magnetic order, or give one to a crystal that really has none."], "caution": "Some of these results are doubtful; see the notes after them.", "values": {"formation_energy_eV_per_atom": -1.574, "energy_above_hull_meV_per_atom": 40, "band_gap_eV": 3.37, "gap_is_direct": false, "least_direct_gap_eV": 3.94, "density_g_per_cm3": 3.17, "volume_Å3_per_atom": 12.32, "magnetic_order": "ferromagnetic", "kind_of_order_is_decided_in_this_method": false, "net_moment_μB_per_formula_unit": 2.0, "dimensions_of_bonding": 2, "is_polar": true, "nearest_neighbours_Å": {"O–H": 0.97, "Mg–O": 2.08, "Ni–O": 2.09, "Ni–Cl": 2.43, "Mg–Cl": 2.51}, "neighbours": {"Mg": "3 O at 2.08 Å and 3 Cl at 2.51 Å [MgO₃Cl₃ octahedron, angles 83 to 106°]", "Ni": "3 O at 2.09 Å and 3 Cl at 2.43 Å [NiO₃Cl₃ octahedron, angles 83 to 105°]", "O1": "1 H at 0.97 Å and 3 Mg at 2.08 Å", "O2": "1 H at 0.97 Å and 3 Ni at 2.09 Å", "H1 and H2": "1 O at 0.97 Å, facing 3 Cl at 2.63 to 2.65 Å (O–H···Cl 133 to 134°)", "Cl1": "3 Ni at 2.43 Å", "Cl2": "3 Mg at 2.51 Å"}, "shortest_distances_of_other_pairs_Å": {"Mg–Mg": 3.32, "Ni–Ni": 3.32}, "lowest_mixture_of_other_formulas": [{"formula": "Mg2(OH)3Cl", "space_group": "Pnma", "share_of_atoms": 0.562, "formation_energy_eV_per_atom": -2.009, "structure_is_by_analogy": true}, {"formula": "Ni(OH)Cl", "space_group": "P2_1/c", "share_of_atoms": 0.25, "formation_energy_eV_per_atom": -1.156, "structure_is_by_analogy": true}, {"formula": "NiCl2", "space_group": "R-3m", "share_of_atoms": 0.188, "formation_energy_eV_per_atom": -1.039, "structure_is_from": "the Materials Project"}], "energy_above_that_mixture_meV_per_atom": 40}, "structure": {"cell": {"a": 3.317, "c": 10.347}, "sites": [["Mg", "1a", 0, 0, 0], ["Ni", "1b", "1/3", "2/3", 0.4943], ["O", "1c", "2/3", "1/3", 0.0786], ["O", "1c", "2/3", "1/3", 0.5751], ["H", "1c", "2/3", "1/3", 0.1721], ["H", "1c", "2/3", "1/3", 0.6687], ["Cl", "1a", 0, 0, 0.3495], ["Cl", "1b", "1/3", "2/3", 0.843]], "relaxed_in": "r²SCAN+U+rVV10 (U = 2.4 eV on Ni)", "before_relaxation": {"source": "a calculated one from the Open Quantum Materials Database", "space_group": "P3m1", "cell": {"a": 3.322, "c": 10.403}, "sites": [["Mg", "1a", 0, 0, 0], ["Ni", "1b", "1/3", "2/3", 0.4953], ["O", "1c", "2/3", "1/3", 0.0779], ["O", "1c", "2/3", "1/3", 0.5746], ["H", "1c", "2/3", "1/3", 0.172], ["H", "1c", "2/3", "1/3", 0.6688], ["Cl", "1a", 0, 0, 0.35], ["Cl", "1b", "1/3", "2/3", 0.8433]]}}, "notes_on_the_results": {"notes": ["Through its 3 O and 3 Cl, Mg shares edges with 6 Mg. Through its 3 O and 3 Cl, Ni shares edges with 6 Ni.", "The strongest bonds, judged by their lengths, form layers, and the shortest contact between those is H–Cl at 2.63 Å. Between atoms other than H it is O–Cl at 3.37 Å.", "The formation energy is relative to hcp Mg, Ni's fitted energy, O₂'s fitted energy, H₂ molecules and Cl₂'s fitted energy.", "The magnetic order is undecided, since the lowest states are too close to rank with confidence.", "Occupations of the d shells' natural orbitals, out of 1 for each spin, with U = 2.4 eV on Ni: Ni, majority 1.00 × 5 and minority 1.00 × 3, 0.14 × 2.", "The band gap runs from the top of the valence bands at A in the majority spin to the bottom of the conduction bands at H in the other. The least direct gap within one spin lies at a point near k = (0, 0.16, 0.37). Here k is in the reciprocal axes of the conventional cell."]}, "run_times": {"relaxation_and_ground_state": ["The learned potential PET-OMat, first guess at the structure, which DFT may not use (8 atoms): 7 s on 4 vCPUs (AMD EPYC).", "r²SCAN+U+rVV10 single point, 6 runs: from 6 s (8 atoms, 144 k-points, light settings) to 17 s (16 atoms, 98 k-points, spin-polarised, light settings) on 4 vCPUs (Intel Xeon), summing to 68 s.", "r²SCAN+U+rVV10 single point, 4 runs (spin-polarised, light settings): from 13 s (16 atoms, 72 k-points) to 20 s (32 atoms, 36 k-points) on 16 vCPUs (Intel Xeon), summing to 69 s.", "r²SCAN+U+rVV10 relaxation, 5 runs (spin-polarised): from 6 s (8 atoms, 144 k-points, 7 steps) to 99 s (32 atoms, 144 k-points, 4 steps) on 16 vCPUs, summing to 2.5 min.", "r²SCAN+U+rVV10 single point with band energies, 3 runs (8 atoms, 576 k-points, spin-polarised): from 8 s (bands at 12 k-points) to 12 s (bands at 20 k-points) on 16 vCPUs, summing to 30 s.", "Together these used 71 vCPU-minutes."]}}